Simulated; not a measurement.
{"formula": "Y6CTe2", "space_group": "P2_1/c", "property": "magnetic ground state among collinear orders", "method": {"name": "r²SCAN+rVV10", "program": "dft", "known_error": "On metals with no moment on V to Ni or in an f shell in our tests, it told rightly whether a magnet has a net moment or is an antiferromagnet in 4 of 7, gave moments to 7 of 18 that have no magnetic order, and made weak magnets' moments several times too large. Its competing phases and elements may have used any of our builds. Put on one zero, their energies agreed within 0.13 meV per atom in nine of ten, but about one magnetic run in fifty ended in another state."}, "notes": ["The moments are spins alone, and a site's is that within a sphere whose radius is about 0.4 of its atom's shortest bond.", "A label such as Y1 counts that element's sites, in the structure's order.", "The values with spin–orbit coupling rest on a further run, with no atom moved and the spins started along c. All the others leave it out."], "caution": "Some of these results are doubtful; see the notes after them.", "values": {"magnetic_order": "ferromagnetic", "kind_of_order_is_decided_in_this_method": false, "net_moment_μB_per_formula_unit": 1.47, "magnetisation_T": 0.072, "site_moments_μB": {"Y1": 0.04, "Y2": 0.06, "Y3": 0.11}, "spin_polarisation_at_fermi_level_percent": -6, "with_spin_orbit": {"net_spin_moment_μB_per_formula_unit": 1.4}, "without_it_on_the_same_k_points": {"net_spin_moment_μB_per_formula_unit": 1.4}, "list_of_orders": [{"order": "parallel spins", "energy_meV_per_magnetic_atom": 0}, {"order": "no moments", "energy_meV_per_magnetic_atom": 2.7}]}, "structure": {"cell": {"a": 6.47, "b": 7.581, "c": 11.437, "beta": 121.69}, "sites": [["Y", "4e", 0.1215, 0.0221, 0.2459], ["Y", "4e", 0.1829, 0.7035, 0.0436], ["Y", "4e", 0.3657, 0.171, 0.0376], ["C", "2a", 0, 0, 0], ["Te", "4e", 0.3282, 0.1128, 0.7501]], "relaxed_in": "r²SCAN+rVV10", "starting_structure": "a calculated one from the Alexandria database"}, "ground_state": {"method": "r²SCAN+rVV10", "program": "dft", "energy_above_hull_meV_per_atom": 50}, "notes_on_the_results": {"notes": ["By their coarse meshes of k-points, the list's energies can be several meV off.", "The polarisation is averaged over about 0.1 eV, and is negative since it favours the minority spin.", "The magnetic order is undecided, since the lowest states are too close to rank with confidence. One of them has no moments, and the values are for another. The pairs that Te bridges at over 140° are Y–Te–Y at 6.11 Å (146°). DFT often gives a metal weak moments that the real one lacks, so this one's may not be real.", "No state is clearly lower than this one, of those found from seven collinear starts. The list's distances and energies, per magnetic atom, are from rougher runs with fewer k-points, on the structure relaxed from parallel spins. With the two compared states relaxed and with the full k-points, the best other state lies 3.0 meV per magnetic atom higher. Most of the moment lies outside the spheres of the atoms that count as magnetic, so these energies aren't couplings between those atoms' spins. One rougher run, whose opposed spins are slight within the atomic spheres, ended 1.1 meV per magnetic atom below parallel spins, and isn't counted among the other states. The atoms that count as magnetic here are 2/3 of the Y."]}}